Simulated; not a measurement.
{"formula": "DyNiC2", "space_group": "Amm2", "property": "orbital make-up of the electronic states", "method": {"name": "r²SCAN, with Löwdin's projections of the states", "program": "our DFT code", "known_error": "In our tests on 61 crystals, our DFT code and VASP agreed within 0.05 eV on a centre and 1 point on a share nine times in ten, but another choice of orbitals often changes a share by 10 to 60% of itself, and typically moves a centre by 0.1 eV, or by 0.3 for an early metal's d and 0.7 for a metal's p."}, "notes": ["Our DFT code projects the states on free atoms' orbitals, made orthogonal by Löwdin's method, and our own script averages over energy, so counts and shares are approximate.", "A shell's centre is the mean energy of the middle 80% of its filled states, over all its element's atoms, and its marks are the means around their 10% and 90% points. Its count includes its share of the bonds, so a formally empty shell has one too.", "Energies are from the Fermi level, and states are counted down to −12 eV, or −17 for Dy 5d and C 2p. A shell may have gaps between its marks, so its centre is a mean and needn't be a level. Weight in a distant band can pull a mark far out, and the centre too.", "Densities of states are of both spins, and are converged to about 5%, except beside narrow peaks and in dips. Those at the Fermi level are averaged over about 0.1 eV, so beside a steep edge they take in its tail.", "The rest of the states lies in shells that aren't named, such as most elements' outer s, or in no orbital, as between the atoms. Most metals' empty p shells aren't projected on, so their neighbours' counts and shares take in part of that weight.", "The d shell of Dy is wide enough to take in part of the neighbours' states, so its weight in the filled states and at the Fermi level can be too high.", "The remaining notes are on the crystal's structure and ground state.", "Dy is calculated as trivalent, with its 4f electrons held in the core, so their moment and levels are left out. Its PAW file is pslibrary's, regenerated with an added f projector that was set by agreement with VASP."], "values": {"filled_shells": {"Dy 5d": {"electrons_per_atom": 2.0, "centre_eV": -4.18, "lower_mark_eV": -11.0, "upper_mark_eV": -0.6}, "Ni 3d": {"electrons_per_atom": 8.7, "centre_eV": -2.92, "lower_mark_eV": -5.4, "upper_mark_eV": -1.6}, "C 2p": {"electrons_per_atom": 3.3, "centre_eV": -5.68, "lower_mark_eV": -10.6, "upper_mark_eV": -2.1}}, "states_at_the_fermi_level_per_eV_per_atom": 0.27, "mean_states_per_eV_per_atom_in_ranges_from_the_fermi_level": {"−1.5 to 0 eV": 0.24, "−0.3 to 0 eV": 0.24, "0 to 0.3 eV": 0.33, "0 to 1.5 eV": 0.3}, "shares_at_the_fermi_level_percent": {"Dy 5d": 39, "Ni 3d": 27, "C 2p": 26, "the rest": 7}, "states_at_the_fermi_level_per_eV_per_atom_of_its_element": {"Dy 5d": 0.42, "Ni 3d": 0.29, "C 2p": 0.14}}, "structure": {"cell": {"a": 3.591, "b": 4.477, "c": 5.975}, "sites": [["Dy", "2a", 0, 0, 0], ["Ni", "2b", 0.5, 0, 0.3904], ["C", "4e", 0.5, 0.1527, 0.6999]], "relaxed_in": "r²SCAN", "starting_structure": "a measured one from the Crystallography Open Database"}, "ground_state": {"method": "r²SCAN", "program": "our DFT code", "energy_above_hull_meV_per_atom": 0, "magnetic_order_without_4f_moments": "none"}, "notes_on_the_results": {"notes": ["Within 1.5 eV of the Fermi level the density of states, per eV and atom and averaged over about 0.1 eV, is highest (0.55) at the upper end of that range. Within 1.5 eV of the Fermi level it is lowest (0.18) at −1.20 eV."]}, "run_times": {"this_property": ["Our DFT code, r²SCAN single point with density of states (4 atoms, 10×10×10 k-mesh, 18×18×18 k-mesh for the density of states): 50 s on 4 vCPUs (AMD EPYC)."]}}